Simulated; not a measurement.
{"formula": "CdZnS2", "space_group": "Pmc2_1", "property": "point defect", "of": {"defect": "interstitial H"}, "method": {"name": "HSE06 supercell at one k-point, with the atoms held where r²SCAN left them after a search in PBEsol, and corrected for its size", "program": "VASP 6.6.1, with our DFT code for the band gap and the permittivities, and pydefect 0.10.1 for the correction", "known_error": "Hydrogen's levels were 0.09 eV from measured ones on average in eight semiconductors."}, "notes": ["Charges from +1 to −1 were calculated, in a supercell of 48 atoms whose images lie 9.5 Å apart. There, at one mean-value k-point, away from Γ, VASP relaxed twelve defect structures with PBEsol, and then, with r²SCAN, the best at each charge that the defect held. A relaxation stops, often at its first step in the second functional, once it is predicted to gain under 4 meV more in the first or 8 meV in the second, and that gain is counted. One that runs out of steps may have up to 50 meV left. The size correction (after Kumagai and Oba) uses a static permittivity of 8.6 to 9.1 by axis.", "Only its likeliest places were calculated, so a lower one may have been missed. Only the nearest neighbours are listed, so longer bonds may be left out.", "The remaining notes are on the crystal's structure and ground state.", "The gap in r²SCAN is typically 20 to 30% too narrow, by our tests."], "caution": "Some of these results are doubtful; see the notes after them.", "values": {"host_band_gap_eV": 2.62, "stable_charges": [1, -1], "transition_levels": [{"charges": "+1/-1", "above_valence_band_eV": 2.12, "below_conduction_band_eV": 0.5}]}, "structure": {"cell": {"a": 3.951, "b": 6.937, "c": 6.516}, "sites": [["Cd", "2a", 0, 0.1718, 0], ["Zn", "2b", 0.5, 0.338, 0.4961], ["S", "2a", 0, 0.1803, 0.3903], ["S", "2b", 0.5, 0.3533, 0.8548]], "relaxed_in": "r²SCAN", "starting_structure": "a calculated one from the Alexandria database"}, "ground_state": {"method": "r²SCAN", "program": "our DFT code", "energy_above_hull_meV_per_atom": 13, "magnetic_order": "none"}, "notes_on_the_results": {"notes": ["VASP then ran HSE06 on three of the defect's structures and on the perfect cell, with the atoms held. Those are the states that were stable in r²SCAN or might become so, and the hybrid hasn't tested any other charge. The valence-band top is the perfect cell's highest level, moved by r²SCAN's step from its k-point to the true top, and the gap of 2.6 eV is HSE06's by our DFT code.", "As the Fermi level rises through the gap, the defect's charge goes from +1 to −1. (+1/−1) lies 2.12 eV above the valence-band top and 0.50 eV below the conduction-band bottom. It takes more than one electron at once (negative U), and there the charge 0 lies 0.47 eV higher by a hydrogen-like estimate.", "Counting from the valence-band top, the study from r²SCAN's energies, in the same gap, has (+1/−1) at 2.00 eV.", "At a charge of +1, it has 1 S at 1.32 Å, and one Zn atom has moved 0.8 Å away from it. At a charge of −1, it has 2 Cd at 1.97 Å.", "HSE06 often makes so wide a gap too narrow, by a few tenths of an eV or, in the widest, by over 2 eV, so levels may lie further from one edge or both than is given, and one just inside the true gap may be missed.", "Another form of this crystal is 5 meV per atom lower, so this one may be unstable to a distortion that this supercell can't hold."]}, "run_times": {"this_property": ["Our DFT code, r²SCAN single point (8 atoms, 54 k-points): 10 s on 4 vCPUs (AMD EPYC).", "Our DFT code, HSE06 single point (8 atoms, 54 k-points): 39 s on 16 vCPUs (AMD EPYC).", "Our DFT code, r²SCAN single point with band energies (8 atoms, 108 k-points, bands at 4 k-points): 12 s on 4 vCPUs (AMD EPYC).", "Our DFT code, r²SCAN DFPT Γ-point phonons, permittivity and Born charges with their ground state (8 atoms, 90 k-points, further k-points of its own for the field's response): 36 s on 16 vCPUs (AMD EPYC).", "pydefect, finite-size charge corrections, 17 runs: 2 to 3 s each on 4 vCPUs (Intel Xeon), summing to 36 s.", "Its runs, timed or not, include those on the perfect crystal, and the semilocal search for the defect's structures."]}}